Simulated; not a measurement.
{"formula": "NaYRuH6", "space_group": "F-43m", "property": "point defect", "of": {"defect": "Ru vacancy"}, "method": {"name": "r²SCAN supercell at one k-point, searched from several starting structures in PBEsol, corrected for its size, and set against HSE06's band edges", "program": "VASP 6.6.1, with our DFT code for the band edges and the permittivity, and pydefect 0.10.1 for the correction"}, "notes": ["At a charge of 0 or above, the vacancy's holes can bond the anions around it in many ways. So further starting structures brought those anions together, or moved one towards the empty site. The most promising new structures, if any, were also relaxed in r²SCAN, and count where it finds them clearly lower. A still lower one isn't ruled out.", "H₂ is taken as no richer than at 1000 K and 1 bar, and all else is at 0 K.", "Only the nearest neighbours are listed, so longer bonds may be left out. In such a compound of Ru, HSE06's gap may be too wide as well as too narrow, and the levels' depths err with it. The edges' error also passes into the formation energies of charged states, and of those with a shallow or localised carrier.", "The remaining notes are on the crystal's structure and ground state.", "The gap in r²SCAN is typically 20 to 30% too narrow, by our tests."], "caution": "Some of these results are doubtful; see the notes after them.", "values": {"host_band_gap_eV": 3.95, "stable_charges": [2, 0, -2], "transition_levels": [{"charges": "+2/0", "above_valence_band_eV": 2.18, "below_conduction_band_eV": 1.77}, {"charges": "0/-2", "above_valence_band_eV": 2.81, "below_conduction_band_eV": 1.13}], "formation_energy_with_fermi_level_at_valence_band_top_eV": {"+2": 0.11, "+1": 2.99, "0": 4.48, "-2": 10.11}, "formation_energy_with_fermi_level_in_mid_gap_eV": 4.06, "growth_for_these_energies": {"favours_the_defect": "most", "chemical_potentials_from_elements_at_0_K_eV": {"Ru": -0.12}, "in_equilibrium_with": ["H₂ gas at 1000 K and 1 bar", "elemental Na", "solid YH₂ from the Materials Project"]}, "opposite_growth": {"chemical_potentials_from_elements_at_0_K_eV": {"Ru": 0.0}, "in_equilibrium_with": ["elemental Ru"], "adds_to_formation_energy_eV": 0.12}}, "structure": {"cell": {"a": 6.994}, "sites": [["Na", "4a", 0, 0, 0], ["Y", "4b", 0.5, 0.5, 0.5], ["Ru", "4c", 0.25, 0.25, 0.25], ["H", "24g", 0.0075, 0.25, 0.25]], "relaxed_in": "r²SCAN", "starting_structure": "a calculated one, made by putting other elements into a structure from the Materials Project or the Crystallography Open Database and relaxing it with the learned potential PET-OMat"}, "ground_state": {"method": "r²SCAN", "program": "our DFT code", "energy_above_hull_meV_per_atom": 0, "magnetic_order": "none"}, "notes_on_the_results": {"notes": ["Charges from +2 to −2 were calculated, in a supercell of 72 atoms whose images lie 9.9 Å apart. There, at one mean-value k-point, away from Γ, VASP relaxed 20 defect structures with PBEsol, and then, with r²SCAN, the best at each charge that the defect held. A relaxation stops, often at its first step in the second functional, once it is predicted to gain under 4 meV more in the first or 8 meV in the second, and that gain is counted. One that runs out of steps may have up to 50 meV left. The size correction (after Kumagai and Oba) uses a static permittivity of 11.8.", "Aligned by the mean electrostatic potential, HSE06's valence-band top lies 0.69 eV below r²SCAN's, and its conduction-band bottom 0.35 eV above r²SCAN's, whose gap is 2.90 eV with the supercell's settings. Unless it is said below, a deep level stays put while those edges move, so its depth changes by that edge's shift.", "The level (+2/0) takes more than one electron at once (negative U), and there the charge +1 lies 0.69 eV higher. The level (0/−2) takes more than one electron at once (negative U), and there the charge −1 lies 1.07 eV higher.", "At a charge of −2, its 6 nearest H (at first 1.70 Å away) move about 0.1 Å outwards. At a charge of 0, one H atom nearby moves 2.2 Å, into the empty site, and then has 1 H at 0.80 Å. At a charge of +2, one H atom nearby moves 2.2 Å, into the empty site, and then has 1 H at 0.80 Å, while 2 other H atoms move 2.0 to 2.1 Å, and 4 atoms have between them formed 2 H–H bonds of 0.80 Å.", "These numbers aren't settled, and are only for information. With the Fermi level at the valence-band top, the formation energy came out at 8.36 eV at a charge of −1."], "on_the_method": {"known_error": "This sort of defect wasn't checked systematically, but donors' levels deeper than 0.1 eV were 0.4 eV from measured ones on average, and anion vacancies' 0.6 eV; formation energies were 0.5 eV off for Schottky and Frenkel pairs, nearly all in halides, and a like calculation of neutral oxygen vacancies was 0.8 eV off."}}, "run_times": {"this_property": ["Our DFT code, r²SCAN single point (9 atoms, 5×5×5 k-mesh): 5 s on 4 vCPUs (Intel Xeon).", "Our DFT code, HSE06 single point with band energies (9 atoms, 5×5×5 k-mesh, bands at 3 k-points): 11 s on 16 vCPUs (Intel Xeon).", "Our DFT code, r²SCAN single point with band energies (9 atoms, 6×6×6 k-mesh, bands at 4 k-points): 8 s on 4 vCPUs (Intel Xeon).", "Our DFT code, r²SCAN DFPT Γ-point phonons, permittivity and Born charges with their ground state (9 atoms, 6×6×6 k-mesh, further k-points of its own for the field's response): 20 s on 16 vCPUs (Intel Xeon).", "pydefect, finite-size charge corrections, 20 runs: 1 to 3 s each on 4 vCPUs, summing to 41 s.", "Its runs, timed or not, include those on the perfect crystal, and any on an element, but not those behind its hull of competing phases."]}}